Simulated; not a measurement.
{"material": "amorphous SiO₂/largely crystalline HfO₂ with an oxide layer of 75% Te and 25% La", "family": "dipole layers between amorphous silica and largely crystalline hafnia", "design": {"dopant": "Te", "codopant": "La", "share": 25}, "added_cations_1e14_per_cm2": {"La": 1.81, "Te": 5.44}, "method": "Learned potentials made this structure. NEP89 quenched the two films, and PET-MAD relaxed them, and then, with every mass set to 25 u, melted the middle of the stack at 5000 K, held it at 3200 K for 4.5 ps, cooled it to 1400 K in 9 ps and then to 100 K, and relaxed it. r²SCAN at 500 eV (PAW, Γ point, dipole correction) then relaxed it for up to 12 steps, towards 0.12 eV/Å. Atoms tagged 0 stayed where the potentials put them, and those tagged 2 moved as one body. The undoped stacks' and crystalline oxides' values were calculated beforehand in the DFT code, with the same PAW files. A threshold shift is the vacuum step of a blank, which is the same stack with a layer of HfO₂, less this stack's.", "check_against_measurements": "This method missed its check: for six elements, differences between mean shifts were 0.32 V off, where 0.25 was allowed and predicting no change gives 0.44. That supports a large change's direction, and not its size. The other quantities are unchecked. No measured shift was compared for Te.", "limits": "There is no silicon channel, gate metal or fixed charge, and the layer was put at the interface by hand. The potentials have no explicit long-range electrostatics. PET-MAD's energies favour large dipoles more than r²SCAN's do, so it probably exaggerates differences between layers. The slab's free faces can set its gap. The melt's height is fixed by an assumed volume for each oxide, which the added thickness mostly repeats.", "note": "This is one small glass. Its step scatters from glass to glass by 0.6 to 1.2 V, depending on the layer, so only the mean of many is a prediction. A state's shares are as the DFT code divides it among the atoms, and another division would give other shares.", "zero_of_the_shifts": "The blank only adds HfO₂ to HfO₂, which should shift nothing, yet its vacuum step lies 0.26 ± 0.05 V from that of the stack with no layer, for an unknown cause. So the zero of these shifts is unsure by about that much, and those from the blank were mostly more negative than the measured ones.", "threshold_shift_of_all_cells_V": {"mean": -0.716, "standard_error": 0.081, "cells": 128, "mean_from_the_stack_with_no_layer": -0.451}, "r2SCAN": {"vacuum_step_hafnia_less_silica_eV": -1.248, "slab_gap_eV": 3.147, "highest_filled_state_shares": {"O": 0.71, "Si": 0.0, "Hf": 0.04, "La": 0.01, "Te": 0.25}, "lowest_empty_state_shares": {"O": 0.44, "Si": 0.02, "Hf": 0.01, "La": 0.02, "Te": 0.51}, "threshold_shift_V": 0.297, "largest_force_left_eV_per_angstrom": 1.692, "dopants": {"La": {"effective_coordination_number": 6.01, "oxygen_bond_angstrom": 2.458, "share_of_its_oxygens_on_Si": 0.08, "share_of_its_oxygens_on_Hf": 0.69}, "Te": {"effective_coordination_number": 3.33, "oxygen_bond_angstrom": 1.913, "share_of_its_oxygens_on_Si": 0.19, "share_of_its_oxygens_on_Hf": 0.67}}, "Si_O_Si_bridges": 46, "oxygens_on_one_Si": 5, "O_O_bonds": 0}, "structure_from_the_learned_potentials": {"cell_angstrom": [10.5, 10.5, 30.0], "elements": "O O O O Si O O Si O O O Si O O Si O O Si O O O O O O O O O O Si O Si O Si O O Si O Si O O O O Si O Si O O Si O O Si Si Si O O Si O O O O O Si Si O Si Si O Si Si Si O O O O O O O O O O Hf Hf Hf Hf Hf O Hf O O Hf Hf O O O O O O O O Hf O O O Hf Hf O Hf O O Hf Hf O Hf O O Hf O O O O O O Hf O O Hf Hf Hf O O Hf Hf Hf O Hf O O O O O O O O O O La O La O O O Te O Te O O Te O O O Te O O O Te Te O", "tags": "01000010101100001000110010110110011101110110101010101000111111100011011021212121222121112212122222112212122111122221211112211211211122221111122111111111111111111111111", "positions_angstrom": [[1.927, 1.31, 7.701], [8.491, 8.115, 12.213], [3.949, 4.829, 5.93], [0.362, 1.265, 5.58], [1.901, 1.433, 6.068], [4.692, 8.739, 5.446], [6.614, 6.371, 12.186], [2.369, 4.428, 6.06], [1.292, 1.257, 12.176], [0.579, 6.617, 7.504], [0.943, 6.408, 11.741], [5.679, 5.186, 11.602], [9.398, 4.539, 7.281], [5.057, 4.369, 8.131], [8.849, 8.543, 6.126], [2.846, 0.21, 5.554], [1.212, 9.036, 11.912], [0.757, 1.27, 8.818], [10.086, 7.746, 5.405], [2.122, 8.178, 5.925], [9.573, 0.029, 11.975], [9.07, 5.477, 11.84], [7.41, 8.107, 5.493], [7.438, 3.297, 8.506], [5.436, 2.437, 9.991], [5.612, 6.641, 6.74], [5.009, 7.948, 9.644], [2.507, 7.603, 10.081], [5.364, 5.053, 6.7], [0.601, 3.771, 11.856], [3.86, 3.82, 13.384], [6.166, 9.104, 7.564], [8.04, 3.655, 7.029], [0.43, 8.266, 18.8], [0.045, 5.154, 9.609], [8.895, 8.158, 9.283], [9.86, 1.13, 8.013], [0.624, 10.498, 11.459], [2.932, 1.762, 10.295], [0.757, 2.532, 9.825], [2.357, 2.89, 5.507], [8.238, 9.492, 9.959], [8.054, 6.688, 11.517], [6.804, 4.389, 6.219], [1.719, 2.592, 11.266], [1.598, 4.3, 7.516], [4.055, 7.96, 12.217], [5.981, 8.136, 6.256], [4.593, 0.927, 12.066], [1.528, 5.65, 5.305], [4.424, 1.282, 10.456], [9.491, 1.085, 6.426], [6.063, 3.671, 9.21], [8.904, 10.156, 5.974], [3.611, 9.394, 7.752], [0.962, 7.053, 5.987], [5.358, 4.087, 12.726], [10.389, 7.976, 9.87], [8.02, 6.934, 9.906], [0.791, 10.487, 9.84], [6.553, 4.644, 10.388], [8.313, 9.623, 11.577], [3.964, 7.319, 10.693], [8.875, 8.168, 7.7], [4.966, 9.235, 8.643], [0.256, 5.11, 8.019], [4.299, 5.763, 10.957], [0.053, 5.115, 11.238], [3.306, 9.262, 6.152], [1.112, 7.771, 10.888], [4.949, 0.007, 9.618], [8.444, 2.309, 6.206], [2.522, 6.637, 24.633], [9.518, 4.145, 17.196], [2.517, 1.388, 24.636], [0.638, 5.736, 18.879], [6.019, 9.077, 24.691], [5.988, 2.789, 20.568], [4.266, 1.427, 22.681], [9.099, 6.92, 16.364], [9.52, 5.266, 23.161], [4.27, 2.681, 24.265], [0.771, 7.929, 24.263], [6.216, 4.357, 19.201], [7.768, 7.93, 24.263], [2.929, 3.33, 12.194], [9.596, 4.291, 19.355], [9.429, 0.277, 21.033], [7.769, 1.43, 22.68], [0.77, 2.679, 24.264], [0.721, 7.062, 20.556], [2.52, 9.078, 24.695], [3.18, 4.357, 17.167], [0.771, 4.151, 22.875], [0.766, 1.429, 22.679], [2.52, 3.829, 24.693], [9.518, 6.634, 24.633], [7.767, 6.68, 22.678], [0.854, 5.696, 15.764], [9.507, 9.597, 19.26], [6.018, 6.636, 24.633], [9.52, 3.825, 24.686], [2.52, 5.421, 20.949], [2.522, 0.016, 23.166], [5.983, 9.489, 18.989], [6.019, 1.388, 24.636], [6.019, 5.266, 23.162], [7.869, 5.544, 19.174], [9.614, 5.566, 21.01], [7.727, 7.016, 20.53], [4.321, 1.393, 20.485], [7.769, 9.403, 22.875], [6.02, 0.016, 23.165], [9.52, 9.074, 24.686], [6.02, 3.828, 24.69], [7.732, 1.752, 20.668], [4.267, 6.678, 22.676], [5.825, 2.433, 17.625], [3.584, 2.885, 19.367], [2.48, 0.705, 21.033], [3.412, 5.388, 13.852], [4.269, 4.151, 22.876], [4.269, 7.928, 24.263], [9.384, 9.945, 16.926], [9.451, 2.843, 20.834], [7.77, 2.681, 24.264], [0.937, 7.2, 17.201], [2.461, 4.519, 19.07], [4.27, 9.401, 22.876], [2.516, 8.001, 20.684], [0.66, 1.558, 20.523], [4.125, 6.925, 20.664], [9.521, 0.016, 23.163], [0.773, 9.402, 22.877], [2.52, 5.266, 23.163], [7.769, 4.152, 22.874], [6.07, 5.521, 21.007], [7.815, 8.419, 18.913], [6.084, 0.212, 20.972], [9.487, 8.124, 20.827], [7.923, 3.013, 18.871], [9.52, 1.384, 24.636], [0.768, 6.677, 22.679], [0.94, 3.238, 19.364], [5.562, 10.247, 14.534], [7.037, 8.38, 15.968], [6.519, 10.356, 17.026], [3.608, 2.043, 16.812], [2.744, 6.938, 17.847], [4.426, 5.614, 19.057], [6.038, 5.086, 17.238], [7.459, 1.57, 17.347], [5.798, 8.037, 20.441], [4.412, 6.097, 17.039], [5.475, 7.288, 14.569], [4.056, 2.813, 14.617], [0.284, 10.338, 15.674], [5.409, 7.935, 17.594], [1.248, 8.729, 15.922], [6.976, 10.276, 12.167], [6.016, 1.007, 13.297], [4.419, 0.228, 18.867], [1.531, 1.018, 16.362], [7.733, 0.521, 19.0], [3.721, 7.266, 13.983], [9.545, 5.198, 15.669], [0.341, 0.539, 18.941]]}, "structure_after_r2SCAN": {"cell_angstrom": [10.5, 10.5, 30.0], "elements": "O O O O Si O O Si O O O Si O O Si O O Si O O O O O O O O O O Si O Si O Si O O Si O Si O O O O Si O Si O O Si O O Si Si Si O O Si O O O O O Si Si O Si Si O Si Si Si O O O O O O O O O O Hf Hf Hf Hf Hf O Hf O O Hf Hf O O O O O O O O Hf O O O Hf Hf O Hf O O Hf Hf O Hf O O Hf O O O O O O Hf O O Hf Hf Hf O O Hf Hf Hf O Hf O O O O O O O O O O La O La O O O Te O Te O O Te O O O Te O O O Te Te O", "tags": "01000010101100001000110010110110011101110110101010101000111111100011011021212121222121112212122222112212122111122221211112211211211122221111122111111111111111111111111", "positions_angstrom": [[1.927, 1.31, 7.701], [8.488, 8.056, 12.157], [3.949, 4.829, 5.93], [0.362, 1.265, 5.58], [1.901, 1.433, 6.068], [4.692, 8.739, 5.446], [6.552, 6.355, 12.18], [2.369, 4.428, 6.06], [1.276, 1.247, 12.173], [0.579, 6.617, 7.504], [0.892, 6.385, 11.714], [5.565, 5.169, 11.682], [9.398, 4.539, 7.281], [5.057, 4.369, 8.131], [8.849, 8.543, 6.126], [2.846, 0.21, 5.554], [1.267, 8.994, 11.829], [0.757, 1.27, 8.818], [10.086, 7.746, 5.405], [2.122, 8.178, 5.925], [9.593, -0.043, 11.956], [8.996, 5.439, 11.806], [7.41, 8.107, 5.493], [7.438, 3.297, 8.506], [5.413, 2.294, 9.767], [5.612, 6.641, 6.74], [4.992, 7.869, 9.524], [2.45, 7.496, 9.967], [5.364, 5.053, 6.7], [0.458, 3.716, 11.865], [3.522, 4.122, 13.421], [6.166, 9.104, 7.564], [8.04, 3.655, 7.029], [-1.053, 9.528, 18.708], [0.028, 5.14, 9.604], [8.843, 8.116, 9.271], [9.86, 1.13, 8.013], [0.651, 10.467, 11.447], [2.916, 1.766, 10.352], [0.755, 2.54, 9.813], [2.357, 2.89, 5.507], [8.206, 9.464, 9.926], [7.985, 6.647, 11.485], [6.804, 4.389, 6.219], [1.663, 2.611, 11.274], [1.598, 4.3, 7.516], [4.054, 8.078, 12.022], [5.981, 8.136, 6.256], [4.714, 1.111, 12.062], [1.528, 5.65, 5.305], [4.399, 1.265, 10.438], [9.491, 1.085, 6.426], [6.042, 3.631, 9.204], [8.904, 10.156, 5.974], [3.611, 9.394, 7.752], [0.962, 7.053, 5.987], [5.134, 4.228, 12.935], [10.334, 7.952, 9.858], [7.948, 6.888, 9.868], [0.797, 10.485, 9.827], [6.434, 4.433, 10.55], [8.335, 9.558, 11.541], [3.929, 7.298, 10.58], [8.875, 8.168, 7.7], [4.966, 9.235, 8.643], [0.256, 5.11, 8.019], [4.258, 5.756, 10.922], [-0.008, 5.088, 11.235], [3.306, 9.262, 6.152], [1.089, 7.718, 10.816], [4.879, -0.101, 9.728], [8.444, 2.309, 6.206], [0.969, 7.918, 24.539], [8.065, 5.254, 17.11], [0.965, 2.669, 24.542], [-0.942, 6.992, 18.789], [4.466, 10.358, 24.598], [4.464, 4.055, 20.524], [2.714, 2.708, 22.588], [7.817, 8.018, 16.403], [7.967, 6.547, 23.068], [2.717, 3.962, 24.172], [-0.782, 9.21, 24.17], [4.701, 5.595, 19.114], [6.216, 9.211, 24.169], [2.836, 3.492, 12.115], [8.063, 5.528, 19.292], [7.878, 1.538, 20.932], [6.216, 2.711, 22.587], [-0.783, 3.96, 24.17], [-0.806, 8.314, 20.463], [0.967, 10.359, 24.601], [1.779, 5.533, 17.063], [-0.782, 5.432, 22.782], [-0.787, 2.71, 22.586], [0.967, 5.11, 24.599], [7.966, 7.915, 24.54], [6.214, 7.961, 22.585], [-0.512, 6.8, 15.73], [7.992, 10.854, 19.158], [4.465, 7.917, 24.54], [7.967, 5.106, 24.593], [0.966, 6.699, 20.83], [0.969, 1.297, 23.073], [4.374, 10.778, 18.963], [4.466, 2.668, 24.542], [4.467, 6.547, 23.069], [6.352, 6.818, 19.083], [8.066, 6.832, 20.934], [6.184, 8.266, 20.446], [2.765, 2.698, 20.422], [6.216, 10.684, 22.782], [4.467, 1.297, 23.072], [7.967, 10.355, 24.593], [4.467, 5.109, 24.596], [6.208, 3.013, 20.563], [2.715, 7.958, 22.583], [4.26, 3.725, 17.734], [2.014, 4.173, 19.343], [0.932, 1.974, 20.957], [3.182, 5.755, 13.666], [2.716, 5.432, 22.782], [2.716, 9.209, 24.17], [7.884, 11.076, 16.885], [7.922, 4.106, 20.777], [6.217, 3.962, 24.17], [-0.616, 8.422, 17.114], [0.927, 5.819, 18.912], [2.717, 10.682, 22.783], [0.986, 9.266, 20.59], [-0.874, 2.834, 20.429], [2.585, 8.174, 20.569], [7.968, 1.297, 23.07], [-0.779, 10.683, 22.783], [0.967, 6.547, 23.07], [6.216, 5.433, 22.781], [4.544, 6.789, 20.923], [6.245, 9.685, 18.777], [4.531, 1.471, 20.854], [7.94, 9.382, 20.701], [6.409, 4.276, 18.812], [7.967, 2.665, 24.542], [-0.784, 7.958, 22.585], [-0.584, 4.516, 19.297], [6.052, 11.131, 14.512], [5.815, 9.491, 16.251], [4.798, 11.649, 16.969], [2.126, 3.166, 16.81], [1.176, 7.995, 17.804], [2.922, 6.834, 18.988], [4.561, 6.395, 17.179], [5.797, 2.792, 17.234], [4.263, 9.302, 20.386], [2.923, 7.354, 16.983], [4.754, 8.004, 14.667], [3.309, 3.374, 14.798], [-1.25, 11.52, 15.611], [3.786, 9.165, 17.591], [-0.279, 9.926, 15.815], [6.978, 10.189, 12.122], [6.401, 1.384, 12.873], [2.805, 1.499, 18.808], [-0.004, 2.203, 16.254], [6.189, 1.775, 18.879], [3.236, 7.636, 13.698], [8.197, 6.309, 15.614], [-1.198, 1.811, 18.847]]}, "run_times": ["melt and quench of 2 cells with the learned potential PET-MAD, 64 runs (167 atoms): 2,096 to 5,328 s each on 4 vCPUs (AMD EPYC, Intel Xeon).", "r²SCAN relaxation, 128 runs (167 atoms): 142 to 1,165 s each on 16 vCPUs (AMD EPYC, Intel Xeon).", "HSE06 single point, 4 runs (167 atoms): 651 to 1,505 s each on 16 vCPUs (AMD EPYC, Intel Xeon)."]}